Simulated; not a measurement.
{"formula": "C4H24B2MgN4", "space_group": "P2_12_12", "property": "electric field gradients and quadrupole couplings", "method": {"name": "r²SCAN+rVV10", "program": "dft", "known_error": "In our tests on 74 crystals, 83 quadrupole couplings of various elements lay typically 10% from the measured ones, and within 25% four times in five, though small ones can be far off."}, "notes": ["The gradients are for atoms at rest. Vzz is the tensor's principal value of largest size. A coupling is the size of eQVzz/h, for the isotope's tabulated quadrupole moment Q (Stone, IAEA, INDC(NDS)-0833, 2021). A site's number counts its element's sites in the structure's order.", "Our tests had no ²H, and no ¹⁴N in a molecule. Where water or a CH₃, NH₃ or NH₄ group turns, a measured coupling is an average, and can be far smaller.", "The remaining notes are on the crystal's structure and ground state.", "In a crystal of molecules, the gap in r²SCAN+rVV10 was typically 35 to 45% narrower than by G₀W₀ in our tests."], "values": {"sites": {"N1": {"Vzz_1e21_V_per_m2": -7.72, "asymmetry": 0.3, "isotope": "14N", "quadrupole_coupling_size_MHz": 3.82, "highest_NQR_line_MHz": 3.15}, "N2": {"Vzz_1e21_V_per_m2": -7.77, "asymmetry": 0.31, "isotope": "14N", "quadrupole_coupling_size_MHz": 3.84, "highest_NQR_line_MHz": 3.18}, "H1": {"Vzz_1e21_V_per_m2": 1.76, "asymmetry": 0.04, "isotope": "2H", "quadrupole_coupling_size_MHz": 0.122, "highest_NQR_line_MHz": 0.092}, "H2": {"Vzz_1e21_V_per_m2": 1.89, "asymmetry": 0.02, "isotope": "2H", "quadrupole_coupling_size_MHz": 0.131, "highest_NQR_line_MHz": 0.099}, "H3": {"Vzz_1e21_V_per_m2": 1.65, "asymmetry": 0.26, "isotope": "2H", "quadrupole_coupling_size_MHz": 0.114, "highest_NQR_line_MHz": 0.093}, "H4": {"Vzz_1e21_V_per_m2": 1.81, "asymmetry": 0.03, "isotope": "2H", "quadrupole_coupling_size_MHz": 0.125, "highest_NQR_line_MHz": 0.095}, "H5": {"Vzz_1e21_V_per_m2": 2.67, "asymmetry": 0.06, "isotope": "2H", "quadrupole_coupling_size_MHz": 0.185, "highest_NQR_line_MHz": 0.142}, "H6": {"Vzz_1e21_V_per_m2": 3.37, "asymmetry": 0.11, "isotope": "2H", "quadrupole_coupling_size_MHz": 0.233, "highest_NQR_line_MHz": 0.181}, "H7": {"Vzz_1e21_V_per_m2": 3.34, "asymmetry": 0.12, "isotope": "2H", "quadrupole_coupling_size_MHz": 0.231, "highest_NQR_line_MHz": 0.18}, "H8": {"Vzz_1e21_V_per_m2": 2.68, "asymmetry": 0.06, "isotope": "2H", "quadrupole_coupling_size_MHz": 0.185, "highest_NQR_line_MHz": 0.142}, "H9": {"Vzz_1e21_V_per_m2": 2.69, "asymmetry": 0.04, "isotope": "2H", "quadrupole_coupling_size_MHz": 0.186, "highest_NQR_line_MHz": 0.142}, "H10": {"Vzz_1e21_V_per_m2": 2.71, "asymmetry": 0.05, "isotope": "2H", "quadrupole_coupling_size_MHz": 0.187, "highest_NQR_line_MHz": 0.143}, "H11": {"Vzz_1e21_V_per_m2": 3.37, "asymmetry": 0.13, "isotope": "2H", "quadrupole_coupling_size_MHz": 0.233, "highest_NQR_line_MHz": 0.182}, "H12": {"Vzz_1e21_V_per_m2": 3.32, "asymmetry": 0.13, "isotope": "2H", "quadrupole_coupling_size_MHz": 0.229, "highest_NQR_line_MHz": 0.179}, "Mg": {"Vzz_1e21_V_per_m2": -1.64, "asymmetry": 0.63, "isotope": "25Mg", "quadrupole_coupling_size_MHz": 7.89, "highest_NQR_line_MHz": 2.22}, "B1": {"Vzz_1e21_V_per_m2": -0.56, "asymmetry": 0.66, "Vzz_axis": "at 33° to the line to its nearest atom, an H", "isotope": "11B", "quadrupole_coupling_size_MHz": 0.549, "highest_NQR_line_MHz": 0.294}, "B2": {"Vzz_1e21_V_per_m2": 0.059, "asymmetry": 0.54, "Vzz_axis": "at 75° to the line to its nearest atom, an H", "isotope": "11B", "quadrupole_coupling_size_MHz": 0.058, "highest_NQR_line_MHz": 0.03}, "C1": {"Vzz_1e21_V_per_m2": 2.74, "asymmetry": 0.22}, "C2": {"Vzz_1e21_V_per_m2": 2.54, "asymmetry": 0.24}}}, "structure": {"cell": {"a": 8.363, "b": 9.002, "c": 6.974}, "sites": [["N", "4c", 0.146, 0.1224, 0.3225], ["N", "4c", 0.137, 0.7969, 0.1299], ["H", "4c", 0.0123, 0.389, 0.7533], ["H", "4c", 0.0671, 0.9058, 0.6748], ["H", "4c", 0.1019, 0.0628, 0.8695], ["H", "4c", 0.1181, 0.5102, 0.9577], ["H", "4c", 0.1313, 0.3403, 0.4478], ["H", "4c", 0.127, 0.0805, 0.4565], ["H", "4c", 0.1171, 0.7315, 0.0127], ["H", "4c", 0.1488, 0.3338, 0.1956], ["H", "4c", 0.1265, 0.5978, 0.2973], ["H", "4c", 0.1403, 0.7664, 0.4271], ["H", "4c", 0.2433, 0.3177, 0.8651], ["H", "4c", 0.2343, 0.6142, 0.7033], ["Mg", "2a", 0, 0, 0.1197], ["B", "2a", 0, 0, 0.77], ["B", "2b", 0, 0.5, 0.8551], ["C", "4c", 0.094, 0.2796, 0.3193], ["C", "4c", 0.0866, 0.7136, 0.3016]], "relaxed_in": "r²SCAN+rVV10", "starting_structure": "a measured one from the Crystallography Open Database"}, "ground_state": {"method": "r²SCAN+rVV10", "program": "dft", "energy_above_hull_meV_per_atom": 162, "magnetic_order": "none"}, "notes_on_the_results": {"notes": ["By Löwdin's projections, B1's p orbital along the axis of Vzz holds 1.00 electrons, and the two across it 0.94 each on average; B2's p orbital along the axis of Vzz holds 0.97 electrons, and the two across it 0.96 each on average. These counts move charge from anions to cations, so they compare only between sites with like neighbours, and to about 0.03 electron. In our tests an imbalance of under 0.2 electron followed the gradient poorly.", "The remaining notes are on the crystal's structure and ground state.", "Its volume ends 11% smaller than in the measured structure from which it began. The calculation leaves out thermal and zero-point expansion."]}, "run_times": {"this_property": ["r²SCAN+rVV10 single point with electric field gradients (70 atoms, 72 k-points): 10 s on 16 vCPUs (AMD EPYC).", "r²SCAN+rVV10 single point (70 atoms, 72 k-points): 51 s on 16 vCPUs (Intel Xeon).", "Together these used 16 vCPU-minutes."]}}